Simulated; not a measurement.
{"formula": "Sc2MgIn9", "space_group": "P4/mmm", "property": "Bader charges", "method": {"name": "r²SCAN, with Bader's analysis of the density", "program": "our DFT code", "known_error": "In our tests on over 100 crystals, our DFT code's and VASP's mean charges of an element differed by 0.01 e in the median, and by about 0.3 e at most, in perchlorates, where our DFT code's match a calculation with all the electrons."}, "notes": ["Sites are numbered by element in the order of the structure's list, and are given only where an element's atoms differ by 0.05 e or more.", "A Bader charge is not an oxidation state: in a salt it's usually smaller, and in an alloy it also counts how the atoms share the space.", "Our own script averages the atoms' charges, and gives any maximum of the density on a bond between two like atoms of a non-metal or metalloid to those atoms.", "Electrons between the atoms, as in an electride, count as an atom's unless the density has a maximum there."], "structure": {"cell": {"a": 4.512, "c": 13.622}, "sites": [["Sc", "2g", 0, 0, 0.3379], ["Mg", "1a", 0, 0, 0], ["In", "1c", 0.5, 0.5, 0], ["In", "2e", 0, 0.5, 0.5], ["In", "2h", 0.5, 0.5, 0.3347], ["In", "4i", 0, 0.5, 0.1675]], "relaxed_in": "r²SCAN", "starting_structure": "a calculated one from the Alexandria database"}, "values": {"mean_charges_e": {"Sc": 1.38, "Mg": 1.51, "In": -0.47}, "charges_of_unlike_sites_e": {"In1": -0.54, "In2": -0.49, "In3": -0.47, "In4": -0.45}, "mean_basin_volumes_Å3": {"Sc": 13.5, "Mg": 7.6, "In": 27.0}}, "ground_state": {"method": "r²SCAN", "program": "our DFT code", "energy_above_hull_meV_per_atom": 30, "magnetic_order": "none"}, "run_times": {"this_property": ["Our DFT code, r²SCAN single point with Bader charges (12 atoms, 324 k-points): 33 s on 4 vCPUs (AMD EPYC)."]}}